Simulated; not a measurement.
{"formula": "Cs2UTe4", "space_group": "I4/mmm", "property": "Bader charges", "method": {"name": "r²SCAN+rVV10, with Bader's analysis of the density", "program": "our DFT code", "known_error": "In our tests on over 100 crystals, our DFT code's and VASP's mean charges of an element differed by 0.01 e in the median, and by about 0.3 e at most, in perchlorates, where our DFT code's match a calculation with all the electrons."}, "notes": ["Sites are numbered by element in the order of the structure's list, and are given only where an element's atoms differ by 0.05 e or more.", "A Bader charge is not an oxidation state: in a salt it's usually smaller, and in an alloy it also counts how the atoms share the space.", "Our own script averages the atoms' charges, and gives any maximum of the density on a bond between two like atoms of a non-metal or metalloid to those atoms.", "Electrons between the atoms, as in an electride, count as an atom's unless the density has a maximum there.", "The values leave out spin–orbit coupling.", "The remaining notes are on the crystal's structure and ground state.", "A partly filled 5f shell has several states in r²SCAN, and a calculation can end in one that is up to 0.1 eV per atom above the lowest, with another gap and another ranking of the magnetic orders. In our tests, r²SCAN's volumes for metals with moments on uranium ran from 4% too small to 7% too large.", "DFT can miss strong correlation in the 5f bands of uranium, so the real states at the Fermi level may be quite different.", "r²SCAN+rVV10 can give a metal moments that are too large, or that the real one lacks, and can choose the wrong order."], "caution": "The crystal's structure or ground state is in some doubt; see the notes after the results.", "values": {"mean_charges_e": {"Cs": 0.79, "U": 1.7, "Te": -0.82}, "charges_of_unlike_sites_e": {"Te1": -0.79, "Te2": -0.85}, "mean_basin_volumes_Å3": {"Cs": 42.0, "U": 20.9, "Te": 51.9}}, "structure": {"cell": {"a": 5.863, "c": 18.916}, "sites": [["Cs", "4e", 0, 0, 0.355], ["U", "2a", 0, 0, 0], ["Te", "4c", 0, 0.5, 0], ["Te", "4e", 0, 0, 0.1521]], "relaxed_in": "r²SCAN+rVV10", "starting_structure": "a calculated one from the Alexandria database"}, "ground_state": {"method": "r²SCAN+rVV10", "program": "our DFT code", "energy_above_hull_meV_per_atom": 120, "magnetic_order": "ferrimagnetic", "kind_of_order_is_decided_in_this_method": false}, "notes_on_the_results": {"notes": ["The basins leave out 4% of the cell, where the density is under 0.001 electrons per bohr³.", "The remaining notes are on the crystal's structure and ground state.", "The ground state's moments on uranium are the spins alone, without the orbital moments that spin–orbit coupling brings. The real moments on uranium, and their order, may be quite different, and in many such metals they vanish.", "The magnetic order is undecided, since the states that were compared may fill their orbitals differently.", "The ground state's bands, in r²SCAN+rVV10, touch or overlap only slightly, and that functional can close a real gap."]}, "run_times": {"this_property": ["Our DFT code, r²SCAN+rVV10 single point with Bader charges (7 atoms, 288 k-points, spin-polarised): 59 s on 16 vCPUs (Intel Xeon)."]}}